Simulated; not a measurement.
{"subject": "A step of wet etching: the Si–O bond of Si(CH₃)(OH)₂–OSiH₃, attacked in water by OH⁻, with no further water molecules", "context": "The cluster is a free molecule that stands for one site of a low-k organosilicate, with no lattice to hold it. The etchant is met in TMAH, KOH and ammonia baths. Clusters and etchants are crossed systematically, so this needn't be a workable etch, and one step's rate isn't a film's etch rate.", "cluster_smiles": "C[Si:1](O)(O)[O:2][SiH3]", "etchant_smiles": "[OH-:3]", "numbered_atoms": "1 is the centre, 2 leaves it, and 3 or an atom like it attacks. Protons on N, O, S and halogens are free to move, so the names are of the starting forms.", "total_charge": -1, "method": {"search": "A learned potential (OrbMol-v2), with a correction for the solvent that we fitted to DFT, searched at random for the complexes, intermediates and saddles, with protons passing directly or by way of the other molecules. It kept only paths on which the named etchant breaks the named bond, though a water may bind the centre too, and which leave the cluster's other bonds whole. So an attack by another of the molecules, on another bond or on a capping group may be faster. Most of that search ran on a quicker network that we taught to copy the potential, which then refined the lowest. All structures are closed shells, so no path by way of radicals, or of the solid's own electrons and holes, was searched.", "structures_and_vibrations": "B3LYP-D4 in PySCF, in a C-PCM continuum of water with SMD's radii (but at least 2 Å for metals), then converged the lowest candidates, followed each saddle downhill to both its ends by relaxations in short steps, and gave the vibrations, by differences of its forces. Its basis is def2-SVP on H to F, and def2-TZVP on heavier atoms without the main groups' f functions, with diffuse functions on N, chalcogens and halogens. Every structure, vibration and energy here is from DFT or beyond. ", "energies": "Final energies are single points by PySCF, in the def2-TZVPD basis with density fitting, in SMD's continuum of water at 25 °C, with SMD18's radii for Br and I and at least 2 Å for each metal. Elements past Kr have def2's scalar-relativistic core potentials, and there is no other relativity, no spin–orbit coupling and no counterpoise correction. The second continuum is C-PCM, with 1.2 times the van der Waals radii (1.32 Å for H, and at least 2.4 Å for metals) and no surface tensions. The values in a vacuum are on the same structures. There most ions with two or more negative charges don't bind their last electrons, which only the basis holds in. CCSD(T) is a composite estimate of its basis limit in a vacuum, with ωB97M-V's solvation energy added: Hartree–Fock in quadruple zeta, MP2's correlation extrapolated from triple and quadruple zeta (both by PySCF), and Psi4's DLPNO-CCSD(T) less its local MP2 in triple zeta, with its normal cut-offs, but for a tight one on pairs and looser ones on triples. The bases are jun-cc-pV(n+d)Z for H, B to F and Al to Cl, cc-pwCVnZ for the d block, and aug-cc-pwCVnZ less its highest diffuse shell for the heavier p block, with core potentials from Cu on. The d block's outer cores and the heavier p block's d shells are correlated, and other cores are frozen. On 14 small reactions of ours, the local approximation was 0.014 eV (0.6% of their mean size) from canonical CCSD(T) on average, and at most 0.04 eV (3%), and bound every complex a little too weakly.", "charges_and_bond_orders": "Charges, Wiberg's bond orders (both in intrinsic atomic orbitals) and frontier levels are ωB97M-V's in SMD. Atoms are numbered by their lines in that point's own structure, and angles are in degrees.", "free_energies": "A free energy adds to each method's energy the zero-point and thermal terms of a rigid rotor and harmonic oscillator, with Grimme's free-rotor entropy for soft modes, at 1 mol/L. Each state is the lowest arrangement that was found for it, with no symmetry number or entropy of conformers, so values are for one bond. Changes of conformer and of hydrogen bonds, the moves of protons away from an intermediate's centre or within the reactants' and products' complexes, and a metal's uptake of water are all taken to be fast.", "barriers_and_rates": "The barrier is the largest rise in free energy along the path, from the separate reactants, their complex, or any intermediate that is reached before that rise's top. B3LYP-D4, with estimated thermal terms, judges which minima off the path are so reached. But where such a minimum seemed deep enough to raise the barrier, and its way in lay within about 30 kJ/mol of that top, ωB97M-V at 25 °C settles it for all methods. Every method's barrier is along the path that is lowest by ωB97M-V, which needn't be its own lowest. Rates are Eyring's, with no tunnelling or recrossing. The continuum is that of pure water at 25 °C at every temperature, which is a rough stand-in for a hot or concentrated bath, and its own entropy is counted in the energy. Bringing molecules together costs a gas's entropy here, so a barrier from the separate reactants probably grows too fast with temperature, by roughly 15 kJ/mol in 100 K, and these rates give no reliable activation energy."}, "known_errors": "These calculations missed their check against measurements, in every method. On 31 measured rates of molecules in water, ωB97M-V's barriers are 13 kJ/mol (17%) off on average, which is over a hundredfold in rate. It orders 49 of 53 clearly different pairs of molecules' rates rightly, but its differences are about as far off as the measured ones are large. Against 19 etch rates of Si, Ge and their compounds, each taken as one site's barrier, it's 27 kJ/mol (30%) off, and orders only 16 of 21 clear pairs rightly, so it doesn't predict selectivities. Its 22 activation energies are 30 kJ/mol (51%) too low on average. No molecule tested an oxidation, fluoride's attack on Si, or any bond of Si or Ge but Si–O, and nothing tested HfO₂, ZrO₂, a low-k film or any III–V compound but AlN. For Si–O bonds, ωB97M-V's barriers are 13 kJ/mol (19%) too high on average for four methylsiloxanes with H₃O⁺ and OH⁻, but 30 (30%) too low against six etch rates of silica. The continuum alone hydrates a small ion too weakly, so with few waters the separate reactants lie too high, by tens of kJ/mol where there are none, and the levels above them are too low. The barrier can still be much higher, with so little water to carry a proton or hydrate the group that leaves. Water's own path also runs in such a bath, so a barrier above water's doesn't mean that this etchant slows the step. In our own tests, three new searches in place of the one, with an earlier and less thorough way of following them up, moved 102 barriers by 4 kJ/mol (6%) on average, 13 of them by over 10, and by at most 26. Converging and vibrating the structures again in a triple-zeta basis on every atom moved 21 smaller cases' barriers by 1.2 kJ/mol (1.4%) on average, and by at most 4. The forces leave out the grid's response. Adding it, on a finer grid, moved 34 structures' free energies by 0.3 kJ/mol on average (0.4% of a typical barrier), and by at most 3.", "separate_reactants": {"about": "The zero of every level is the cluster alone at 1 mol/L, and the etchant together with its waters at 1 mol/L, each in the continuum.", "cluster": {"centre": "Si2", "centre's_charge": 1.86, "centre's_neighbours": [{"atoms": "Si2–O5", "group": "O(Si), which leaves", "length_ang": 1.635, "bond_order": 0.72, "charge": -1.02, "hydrogen_bonds_accepted": 0}, {"atoms": "Si2–C1", "group": "CH₃", "length_ang": 1.839, "bond_order": 0.8, "charge": -0.94, "angle_from_the_leaving_atom": 112}, {"atoms": "Si2–O3", "group": "OH", "length_ang": 1.648, "bond_order": 0.75, "charge": -0.91, "hydrogen_bonds_accepted": 0, "angle_from_the_leaving_atom": 110}, {"atoms": "Si2–O4", "group": "OH", "length_ang": 1.653, "bond_order": 0.74, "charge": -0.92, "hydrogen_bonds_accepted": 0, "angle_from_the_leaving_atom": 104}], "highest_filled_eV": -10.98, "lowest_empty_eV": 0.73}, "etchant_with_its_waters": {"molecules": "OH⁻", "highest_filled_eV": -9.125}}, "mechanism": "associative: the centre takes a new group, and the bond breaks afterwards", "lowest_path_found": [{"point": "the reactants' complex", "molecules": "Si₂CH₇O₃⁻ + H₂O", "free_energy_at_25_C_kJ_per_mol": {"ωB97M-V": -47.0, "PBE0-D3(BJ)": -50.6, "r²SCAN-D4": -55.1, "LC-ωPBE-D3(BJ)": -44.9, "CCSD(T)": -47.8, "ωB97M-V in C-PCM": -66.2}, "energy_without_thermal_terms_by_ωB97M-V_kJ_per_mol": -80.5, "centre": "Si2", "centre's_charge": 1.77, "centre's_neighbours": [{"atoms": "Si2–O5", "group": "O(Si), which leaves", "length_ang": 1.679, "bond_order": 0.64, "charge": -1.03, "hydrogen_bonds_accepted": 0}, {"atoms": "Si2–C1", "group": "CH₃", "length_ang": 1.86, "bond_order": 0.76, "charge": -0.94, "angle_from_the_leaving_atom": 106}, {"atoms": "Si2–O3", "group": "O", "length_ang": 1.586, "bond_order": 1.03, "charge": -1.15, "hydrogen_bonds_accepted": 1, "angle_from_the_leaving_atom": 111}, {"atoms": "Si2–O4", "group": "OH", "length_ang": 1.682, "bond_order": 0.68, "charge": -0.94, "hydrogen_bonds_accepted": 0, "angle_from_the_leaving_atom": 105}], "imaginary_modes_counted_as_real_per_cm": ["11i"]}, {"point": "saddle 1", "what": "Between the two ends of its descents, Si2–O7 forms.", "unstable_mode_per_cm": "183i", "that_mode_mostly_changes": ["Si2–O7"], "free_energy_at_25_C_kJ_per_mol": {"ωB97M-V": 9.4, "PBE0-D3(BJ)": 11.7, "r²SCAN-D4": 4.9, "LC-ωPBE-D3(BJ)": 16.3, "CCSD(T)": 12.3, "ωB97M-V in C-PCM": -13.0}, "energy_without_thermal_terms_by_ωB97M-V_kJ_per_mol": -29.3, "centre": "Si2", "centre's_charge": 1.8, "centre's_neighbours": [{"atoms": "Si2–O5", "group": "O(Si), which leaves", "length_ang": 1.684, "bond_order": 0.64, "charge": -1.03, "hydrogen_bonds_accepted": 0}, {"atoms": "Si2–C1", "group": "CH₃", "length_ang": 1.862, "bond_order": 0.78, "charge": -0.93, "angle_from_the_leaving_atom": 103}, {"atoms": "Si2–O3", "group": "OH", "length_ang": 1.668, "bond_order": 0.72, "charge": -0.94, "hydrogen_bonds_accepted": 0, "angle_from_the_leaving_atom": 99}, {"atoms": "Si2–O4", "group": "OH", "length_ang": 1.669, "bond_order": 0.72, "charge": -0.94, "hydrogen_bonds_accepted": 0, "angle_from_the_leaving_atom": 99}, {"atoms": "Si2–O7", "group": "OH", "length_ang": 2.408, "bond_order": 0.2, "charge": -1.1, "hydrogen_bonds_accepted": 0, "angle_from_the_leaving_atom": 171}], "other_imaginary_modes_counted_as_real_per_cm": ["16i"]}, {"point": "intermediate 1", "what": "an adduct", "molecules": "Si₂CH₉O₄⁻", "free_energy_at_25_C_kJ_per_mol": {"ωB97M-V": -20.0, "PBE0-D3(BJ)": -16.6, "r²SCAN-D4": -24.1, "LC-ωPBE-D3(BJ)": -14.5, "CCSD(T)": -19.9, "ωB97M-V in C-PCM": -44.5}, "energy_without_thermal_terms_by_ωB97M-V_kJ_per_mol": -67.1, "centre": "Si2", "centre's_charge": 1.78, "centre's_neighbours": [{"atoms": "Si2–O5", "group": "O(Si), which leaves", "length_ang": 1.82, "bond_order": 0.49, "charge": -1.06, "hydrogen_bonds_accepted": 0}, {"atoms": "Si2–C1", "group": "CH₃", "length_ang": 1.89, "bond_order": 0.73, "charge": -0.93, "angle_from_the_leaving_atom": 92}, {"atoms": "Si2–O3", "group": "OH", "length_ang": 1.793, "bond_order": 0.54, "charge": -0.99, "hydrogen_bonds_accepted": 0, "angle_from_the_leaving_atom": 172}, {"atoms": "Si2–O4", "group": "OH", "length_ang": 1.708, "bond_order": 0.67, "charge": -0.94, "hydrogen_bonds_accepted": 0, "angle_from_the_leaving_atom": 88}, {"atoms": "Si2–O7", "group": "OH", "length_ang": 1.708, "bond_order": 0.67, "charge": -0.92, "hydrogen_bonds_accepted": 0, "angle_from_the_leaving_atom": 87}]}, {"point": "saddle 2", "what": "Between the two ends of its descents, Si2–O5 breaks.", "unstable_mode_per_cm": "183i", "that_mode_mostly_changes": ["Si2–O5"], "free_energy_at_25_C_kJ_per_mol": {"ωB97M-V": -10.1, "PBE0-D3(BJ)": -8.7, "r²SCAN-D4": -15.1, "LC-ωPBE-D3(BJ)": -3.7, "CCSD(T)": -7.9, "ωB97M-V in C-PCM": -36.2}, "energy_without_thermal_terms_by_ωB97M-V_kJ_per_mol": -54.5, "centre": "Si2", "centre's_charge": 1.8, "centre's_neighbours": [{"atoms": "Si2–O5", "group": "O(Si), which leaves", "length_ang": 2.263, "bond_order": 0.24, "charge": -1.1, "hydrogen_bonds_accepted": 0}, {"atoms": "Si2–C1", "group": "CH₃", "length_ang": 1.864, "bond_order": 0.77, "charge": -0.93, "angle_from_the_leaving_atom": 87}, {"atoms": "Si2–O3", "group": "OH", "length_ang": 1.675, "bond_order": 0.71, "charge": -0.94, "hydrogen_bonds_accepted": 0, "angle_from_the_leaving_atom": 79}, {"atoms": "Si2–O4", "group": "OH", "length_ang": 1.705, "bond_order": 0.65, "charge": -0.95, "hydrogen_bonds_accepted": 0, "angle_from_the_leaving_atom": 174}, {"atoms": "Si2–O7", "group": "OH", "length_ang": 1.675, "bond_order": 0.71, "charge": -0.94, "hydrogen_bonds_accepted": 0, "angle_from_the_leaving_atom": 79}]}, {"point": "the products' complex", "molecules": "SiCH₆O₃ + SiH₃O⁻", "free_energy_at_25_C_kJ_per_mol": {"ωB97M-V": -44.2, "PBE0-D3(BJ)": -51.1, "r²SCAN-D4": -57.8, "LC-ωPBE-D3(BJ)": -41.5, "CCSD(T)": -43.3, "ωB97M-V in C-PCM": -70.0}, "energy_without_thermal_terms_by_ωB97M-V_kJ_per_mol": -81.6, "centre": "Si2", "centre's_charge": 1.84, "centre's_neighbours": [{"atoms": "Si2–O5", "group": "O(Si), which leaves", "length_ang": 3.262, "bond_order": 0, "charge": -1.11, "hydrogen_bonds_accepted": 2}, {"atoms": "Si2–C1", "group": "CH₃", "length_ang": 1.846, "bond_order": 0.79, "charge": -0.95}, {"atoms": "Si2–O3", "group": "OH", "length_ang": 1.65, "bond_order": 0.76, "charge": -0.97, "hydrogen_bonds_accepted": 0}, {"atoms": "Si2–O4", "group": "OH", "length_ang": 1.659, "bond_order": 0.73, "charge": -0.92, "hydrogen_bonds_accepted": 0}, {"atoms": "Si2–O7", "group": "OH", "length_ang": 1.651, "bond_order": 0.76, "charge": -0.97, "hydrogen_bonds_accepted": 0}]}], "barrier": {"at_25_C_kJ_per_mol": {"ωB97M-V": 56.3, "PBE0-D3(BJ)": 62.3, "r²SCAN-D4": 60.1, "LC-ωPBE-D3(BJ)": 61.2, "CCSD(T)": 60.1, "ωB97M-V in C-PCM": 53.2}, "range_over_the_methods_kJ_per_mol": 9.1, "that_range_as_percent_of_ωB97M-V's_barrier": 16, "by_ωB97M-V_it_runs": "from the reactants' complex to saddle 1", "its_parts_by_ωB97M-V_kJ_per_mol": {"energy_in_a_vacuum": 28.9, "the_continuum": 22.3, "zero_point_energy": 0.1, "thermal_enthalpy": -3.1, "minus_T_times_entropy": 8.1}, "the_same_rise_by_the_structures'_B3LYP-D4_kJ_per_mol": 69.7}, "rates": [{"celsius": 25, "barrier_by_ωB97M-V_kJ_per_mol": 56.3, "log10_of_the_rate_per_second_with_1_mol_per_L_of_etchant": {"ωB97M-V": 2.9, "PBE0-D3(BJ)": 1.9, "r²SCAN-D4": 2.3, "LC-ωPBE-D3(BJ)": 2.1, "CCSD(T)": 2.3, "ωB97M-V in C-PCM": 3.5}, "log10_of_the_dilute_rate_constant_from_the_separate_reactants_by_ωB97M-V_L_per_mol_s": "so high that the reactants' meeting would limit it"}, {"celsius": 80, "barrier_by_ωB97M-V_kJ_per_mol": 57.6, "log10_of_the_rate_per_second_with_1_mol_per_L_of_etchant": {"ωB97M-V": 4.3, "PBE0-D3(BJ)": 3.5, "r²SCAN-D4": 3.8, "LC-ωPBE-D3(BJ)": 3.6, "CCSD(T)": 3.8, "ωB97M-V in C-PCM": 4.8}}], "net_reaction": {"about": "That bond's reaction with the neutral reagent, between separate molecules in the continuum with no explicit water, each at 1 mol/L but for water, which is pure. Against eight measured equilibria, ωB97M-V's net reactions are 28 kJ/mol (109%) too favourable for the four in which HF replaces a borate's OH, and 6 (47%) off on average for the rest.", "smiles": "C[Si](O)(O)O[SiH3] + O >> C[Si](O)(O)O + O[SiH3]", "free_energy_at_25_C_kJ_per_mol": {"ωB97M-V": 4.8, "PBE0-D3(BJ)": 5.0, "r²SCAN-D4": 4.0, "LC-ωPBE-D3(BJ)": 6.6, "CCSD(T)": 6.9, "ωB97M-V in C-PCM": 5.6}, "energy_without_thermal_terms_by_ωB97M-V_kJ_per_mol": 19.6}, "starts_in_the_search": 11847, "series": ["Si–OSiH₃, with OH or CH₃ on the centre, in which what changes is the number of CH₃ groups on the centre", "Si(OH)₂R–OSiH₃, in which what changes is the group R on the centre", "Si(CH₃)(OH)₂–OSiH₃ with each etchant"], "structures_ang": {"the separate cluster": ["C -0.397 -0.706 -1.971", "Si 0.187 -0.639 -0.228", "O 1.637 -1.423 -0.179", "O -0.876 -1.294 0.856", "O 0.368 0.902 0.288", "Si 0.000 2.008 1.450", "H -0.552 -1.749 -2.290", "H -1.351 -0.166 -2.078", "H 0.341 -0.245 -2.646", "H 2.095 -1.509 0.671", "H -1.137 -2.221 0.750", "H 0.542 1.575 2.761", "H 0.614 3.298 1.059", "H -1.471 2.168 1.558"], "the reactants' complex": ["C -0.780 -1.910 1.571", "Si 0.078 -0.959 0.223", "O 1.461 -0.283 0.608", "O 0.205 -2.066 -1.037", "O -1.028 0.182 -0.320", "Si -1.171 1.780 -0.634", "O 2.566 1.441 -1.002", "H -1.723 -2.353 1.212", "H -1.017 -1.248 2.420", "H -0.142 -2.727 1.947", "H 2.124 0.781 -0.368", "H 0.775 -1.803 -1.775", "H -2.605 2.152 -0.536", "H -0.695 2.099 -2.004", "H -0.399 2.600 0.336", "H 2.351 2.314 -0.643"], "saddle 1": ["C -1.236 -0.024 -1.496", "Si -0.168 -0.256 0.011", "O -0.920 -0.831 1.384", "O 1.407 -0.753 -0.231", "O 0.133 1.324 0.514", "Si 1.284 2.131 1.345", "O -0.373 -2.618 -0.409", "H -1.456 1.043 -1.662", "H -2.191 -0.562 -1.394", "H -0.730 -0.412 -2.394", "H -1.083 -1.775 1.180", "H 1.318 -1.697 -0.476", "H 0.736 3.451 1.746", "H 1.697 1.395 2.569", "H 2.493 2.357 0.510", "H -0.910 -2.775 -1.198"], "intermediate 1": ["C -0.380 1.595 -0.674", "Si 0.132 -0.222 -0.768", "O -0.486 -0.511 -2.426", "O 1.714 -0.558 -1.315", "O 0.791 -0.179 0.927", "Si 0.131 -0.530 2.362", "O -0.954 -1.427 -0.233", "H -1.219 1.701 0.036", "H -0.704 2.019 -1.637", "H 0.443 2.213 -0.280", "H -0.067 0.064 -3.080", "H 2.337 -0.520 -0.575", "H 0.976 0.056 3.443", "H 0.043 -1.993 2.641", "H -1.241 0.030 2.535", "H -1.517 -1.739 -0.956"], "saddle 2": ["C 0.082 -0.121 -1.572", "Si -1.136 -0.421 -0.193", "O -0.936 -1.772 0.778", "O -2.449 -0.998 -1.114", "O 0.459 0.312 1.235", "Si 1.973 0.804 1.051", "O -1.906 0.895 0.499", "H 0.991 -0.728 -1.434", "H -0.354 -0.376 -2.550", "H 0.392 0.936 -1.600", "H -0.228 -1.556 1.409", "H -3.232 -1.239 -0.599", "H 2.615 1.164 2.358", "H 2.876 -0.223 0.435", "H 2.115 2.023 0.189", "H -1.263 1.299 1.108"], "the products' complex": ["C -0.334 -0.191 -2.572", "Si -0.980 -0.515 -0.874", "O 0.037 -1.454 0.024", "O -2.431 -1.283 -1.111", "O 0.335 0.203 2.024", "Si 1.733 0.911 2.377", "O -1.195 0.865 0.006", "H 0.641 0.320 -2.524", "H -0.202 -1.134 -3.127", "H -1.029 0.446 -3.143", "H 0.281 -0.963 0.875", "H -2.945 -1.527 -0.326", "H 1.567 2.239 3.054", "H 2.593 0.095 3.294", "H 2.578 1.180 1.166", "H -0.651 0.807 0.857"]}, "run_times": ["search by a learned potential (OrbMol-v2) plus a model of solvation, 3 runs (11 to 16 atoms): 84 to 896 s each on 16 vCPUs (AMD EPYC, Intel Xeon).", "convergence of saddles, with the descents to their ends, by B3LYP-D4 in C-PCM water, in PySCF, 2 runs (16 atoms): 353 to 402 s each on 4 vCPUs (Intel Xeon).", "relaxation of the lowest candidates by B3LYP-D4 in C-PCM water, in PySCF, 9 runs (2 to 16 atoms): 13 to 323 s each on 4 vCPUs (AMD EPYC, Intel Xeon).", "vibrations by B3LYP-D4 in C-PCM water, in PySCF, 5 runs (16 atoms): 130 to 320 s each on 16 vCPUs (AMD EPYC, Intel Xeon).", "vibrations by B3LYP-D4 in C-PCM water, in PySCF, 5 runs (2 to 14 atoms): 4 to 393 s each on 4 vCPUs (AMD EPYC).", "search by a learned potential (OrbMol-v2) plus a model of solvation, 3 runs (2 to 6 atoms): 10 to 18 s each on 4 vCPUs (AMD EPYC).", "def2-TZVPD single points in PySCF, in four functionals in SMD water, and in ωB97M-V also in C-PCM and a vacuum, 10 runs (2 to 16 atoms): 11 to 325 s each on 4 vCPUs (AMD EPYC, Intel Xeon)."]}